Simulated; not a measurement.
{"material": "amorphous SiO₂/largely crystalline HfO₂ with an oxide layer of Bi, at 3.6×10¹⁴ cations/cm²", "family": "thinner and thicker dipole layers between amorphous silica and largely crystalline hafnia", "design": {"dopant": "Bi", "codopant": null, "share": 50, "cations": 4}, "added_cations_1e14_per_cm2": {"Bi": 3.63}, "method": "Learned potentials made this structure. NEP89 quenched the two films, and PET-MAD relaxed them, and then, with every mass set to 25 u, melted the middle of the stack at 5000 K, held it at 3200 K for 4.5 ps, cooled it to 1400 K in 9 ps and then to 100 K, and relaxed it. r²SCAN at 500 eV (PAW, Γ point, dipole correction) then relaxed it for up to 12 steps, towards 0.12 eV/Å. Atoms tagged 0 stayed where the potentials put them, and those tagged 2 moved as one body. The undoped stacks' and crystalline oxides' values were calculated beforehand in the DFT code, with the same PAW files. A threshold shift is the vacuum step of a blank, which is the same stack with a layer of HfO₂, less this stack's. The blank's layer has as many cations as this one. What HSE06 adds to the blank is taken from a blank with eight. No cell was tested for whether bonds still join the silica to the hafnia.", "check_against_measurements": "At this dose the method failed its check. With La, Al and Y, mean shifts from the blank were 0.165 V off, where predicting no shift gives 0.166, though the three came out in the measured order. From the stack with no layer, which wasn't the check's zero, they were 0.05 V off. The measured values were interpolated or scaled from other doses, and the other elements and quantities are unchecked at this one. No measured shift was compared for Bi.", "limits": "There is no silicon channel, gate metal or fixed charge, and the layer was put at the interface by hand. The potentials have no explicit long-range electrostatics. PET-MAD's energies favour large dipoles more than r²SCAN's do, so it probably exaggerates differences between layers. The slab's free faces can set its gap. The melt's height is fixed by an assumed volume for each oxide, which the added thickness mostly repeats.", "note": "This is one small glass. Its step scatters from glass to glass by 0.6 to 1.2 V, depending on the layer, so only the mean of many is a prediction. A state's shares are as the DFT code divides it among the atoms, and another division would give other shares.", "zero_of_the_shifts": "The blank only adds HfO₂ to HfO₂, which should shift nothing, yet its vacuum step lies 0.21 ± 0.05 V from that of the stack with no layer, for an unknown cause. So the zero of these shifts is unsure by about that much, and those from the blank were mostly more negative than the measured ones.", "threshold_shift_of_all_cells_V": {"mean": -0.483, "standard_error": 0.069, "cells": 128, "mean_from_the_stack_with_no_layer": -0.269}, "r2SCAN": {"vacuum_step_hafnia_less_silica_eV": -0.7, "slab_gap_eV": 3.609, "highest_filled_state_shares": {"Si": 0.0, "O": 0.87, "Hf": 0.03, "Bi": 0.1}, "lowest_empty_state_shares": {"Si": 0.03, "O": 0.49, "Hf": 0.07, "Bi": 0.41}, "threshold_shift_V": -0.74, "largest_force_left_eV_per_angstrom": 0.513, "dopants": {"Bi": {"effective_coordination_number": 4.69, "oxygen_bond_angstrom": 2.277, "share_of_its_oxygens_on_Si": 0.41, "share_of_its_oxygens_on_Hf": 0.59}}, "Si_O_Si_bridges": 44, "oxygens_on_one_Si": 8, "O_O_bonds": 0}, "structure_from_the_learned_potentials": {"cell_angstrom": [10.5, 10.5, 28.0], "elements": "Si Si Si O O Si O Si O O O O O Si O Si O Si O O O Si O O Si O O O O O Si Si Si O Si Si O Si O O O O Si O Si O O O O O Si Si O O O Si Si O O O Si O O Si O O O O O O O O O O Hf O Hf Hf Hf O O Hf O O O O O O Hf Hf O Hf Hf O O Hf Hf O O Hf Hf Hf O O O Hf O Hf O Hf Hf O O O O O Hf O O Hf O O O O O O O O O O Hf O O O O O Hf O O Hf O O O Hf O Bi O O O Bi Bi Bi O O", "tags": "0111111110000101010111011111001000110011111001111100000000010000100101112111222211211221122121221212212121112212111211221111212112112221212222211111111111", "positions_angstrom": [[6.223, 4.49, 6.458], [6.212, 4.324, 9.618], [8.504, 2.459, 10.593], [4.595, 1.929, 12.535], [8.588, 7.253, 14.169], [9.721, 6.22, 10.61], [0.123, 5.088, 9.803], [1.614, 9.557, 13.005], [0.384, 9.569, 14.068], [4.187, 0.811, 5.807], [7.568, 8.087, 5.909], [6.368, 3.982, 7.985], [7.666, 4.291, 5.71], [2.964, 7.079, 12.067], [9.73, 7.758, 7.39], [4.108, 2.451, 11.1], [4.166, 2.169, 8.001], [4.985, 5.59, 13.673], [9.373, 4.705, 7.644], [9.31, 2.381, 11.978], [2.627, 3.084, 11.345], [4.34, 0.637, 13.48], [4.89, 8.663, 6.262], [2.811, 0.086, 13.355], [8.232, 5.807, 13.46], [6.076, 5.939, 9.992], [8.446, 6.801, 9.789], [6.777, 8.9, 10.439], [3.679, 10.112, 8.1], [10.27, 10.38, 7.117], [7.24, 10.198, 9.423], [9.988, 9.17, 8.131], [6.169, 7.696, 6.718], [6.127, 0.39, 8.282], [6.926, 7.336, 9.751], [2.494, 4.196, 12.548], [9.416, 6.224, 5.36], [9.2, 7.764, 5.855], [9.573, 2.748, 9.457], [7.531, 0.119, 15.164], [2.155, 8.011, 13.141], [0.18, 7.508, 10.77], [1.318, 8.577, 10.313], [8.571, 9.499, 8.808], [10.389, 3.931, 8.656], [2.182, 5.671, 11.923], [7.698, 0.984, 10.367], [7.445, 3.685, 10.454], [2.778, 7.863, 10.618], [4.018, 4.36, 13.155], [9.216, 4.729, 6.014], [3.746, 9.859, 6.48], [6.428, 7.874, 8.341], [5.076, 3.48, 5.852], [2.205, 9.547, 5.94], [0.645, 10.102, 5.784], [0.906, 2.618, 6.115], [0.977, 9.071, 8.751], [0.717, 1.18, 5.312], [4.935, 3.579, 10.285], [3.995, 2.358, 6.381], [5.842, 6.102, 6.419], [2.51, 2.918, 5.989], [4.596, 0.791, 8.763], [4.212, 1.026, 10.288], [0.59, 2.769, 7.735], [10.373, 3.712, 5.438], [1.195, 9.779, 11.424], [10.183, 8.895, 5.089], [9.095, 5.731, 12.036], [6.608, 5.571, 13.314], [4.599, 1.175, 14.994], [9.794, 4.684, 21.089], [4.554, 0.88, 19.272], [8.14, 4.751, 17.542], [1.305, 3.811, 13.563], [1.045, 0.549, 21.382], [6.294, 8.457, 22.479], [2.79, 3.21, 22.481], [6.294, 9.931, 21.09], [7.216, 2.052, 13.598], [9.839, 2.148, 18.752], [6.293, 1.958, 20.896], [1.097, 3.324, 19.072], [8.077, 8.408, 18.884], [4.542, 1.914, 22.854], [1.044, 1.919, 22.854], [4.717, 3.398, 18.569], [6.366, 2.216, 18.771], [9.794, 3.212, 22.481], [2.795, 9.934, 21.095], [9.805, 7.396, 18.752], [6.291, 3.209, 22.481], [2.616, 6.172, 17.209], [1.044, 7.167, 22.855], [9.797, 8.462, 22.483], [4.478, 10.003, 17.702], [2.794, 1.961, 20.896], [2.8, 8.88, 17.217], [4.544, 0.547, 21.381], [4.541, 5.795, 21.374], [6.422, 1.814, 15.396], [6.297, 7.207, 20.892], [4.477, 8.62, 19.166], [8.04, 1.914, 22.852], [1.124, 10.115, 17.651], [0.981, 8.609, 19.037], [2.901, 2.298, 18.728], [8.045, 7.164, 22.848], [1.043, 5.8, 21.378], [6.25, 7.389, 18.737], [1.04, 4.361, 22.908], [2.719, 3.684, 17.128], [10.06, 0.853, 17.222], [2.79, 0.856, 17.358], [4.542, 4.355, 22.902], [1.042, 4.745, 17.651], [1.017, 6.042, 19.238], [9.8, 1.963, 20.897], [2.794, 8.459, 22.481], [5.465, 10.038, 13.088], [8.168, 5.971, 19.228], [4.735, 5.541, 15.266], [8.067, 0.857, 19.188], [8.042, 4.356, 22.903], [6.365, 5.851, 17.397], [9.796, 9.934, 21.094], [6.032, 8.743, 17.225], [6.836, 3.278, 16.732], [6.293, 4.681, 21.089], [2.758, 7.487, 18.778], [6.092, 0.863, 17.273], [4.545, 7.162, 22.848], [2.792, 7.211, 20.894], [9.804, 7.213, 20.895], [8.063, 3.366, 19.001], [8.042, 5.796, 21.376], [1.048, 0.81, 19.287], [2.791, 4.683, 21.092], [8.044, 0.545, 21.381], [4.546, 9.604, 22.906], [8.042, 9.606, 22.907], [1.046, 9.609, 22.911], [4.358, 5.045, 17.203], [8.869, 4.631, 14.398], [8.042, 9.963, 17.287], [4.436, 6.095, 19.083], [9.828, 6.07, 17.167], [10.142, 8.673, 16.85], [9.914, 2.86, 13.923], [7.505, 0.005, 13.045], [0.028, 7.606, 15.021], [9.885, 3.575, 17.189], [4.427, 6.845, 12.731]]}, "structure_after_r2SCAN": {"cell_angstrom": [10.5, 10.5, 28.0], "elements": "Si Si Si O O Si O Si O O O O O Si O Si O Si O O O Si O O Si O O O O O Si Si Si O Si Si O Si O O O O Si O Si O O O O O Si Si O O O Si Si O O O Si O O Si O O O O O O O O O O Hf O Hf Hf Hf O O Hf O O O O O O Hf Hf O Hf Hf O O Hf Hf O O Hf Hf Hf O O O Hf O Hf O Hf Hf O O O O O Hf O O Hf O O O O O O O O O O Hf O O O O O Hf O O Hf O O O Hf O Bi O O O Bi Bi Bi O O", "tags": "0111111110000101010111011111001000110011111001111100000000010000100101112111222211211221122121221212212121112212111211221111212112112221212222211111111111", "positions_angstrom": [[6.223, 4.49, 6.458], [6.27, 4.318, 9.617], [8.56, 2.477, 10.672], [4.195, 1.944, 12.586], [8.692, 7.192, 14.03], [9.84, 6.257, 10.576], [0.214, 5.179, 9.684], [1.718, 9.63, 12.847], [0.335, 9.607, 13.683], [4.187, 0.811, 5.807], [7.568, 8.087, 5.909], [6.368, 3.982, 7.985], [7.666, 4.291, 5.71], [3.082, 7.151, 11.863], [9.73, 7.758, 7.39], [4.076, 2.481, 11.081], [4.166, 2.169, 8.001], [5.169, 5.708, 13.303], [9.373, 4.705, 7.644], [9.164, 2.197, 12.144], [2.634, 3.245, 11.17], [4.397, 0.569, 13.397], [4.89, 8.663, 6.262], [2.86, 0.039, 13.527], [8.349, 5.766, 13.314], [6.133, 5.934, 9.95], [8.496, 6.854, 9.868], [6.794, 8.92, 10.421], [3.679, 10.112, 8.1], [10.27, 10.38, 7.117], [7.236, 10.199, 9.397], [9.988, 9.17, 8.131], [6.169, 7.696, 6.718], [6.127, 0.39, 8.282], [6.96, 7.349, 9.754], [2.594, 4.305, 12.429], [9.416, 6.224, 5.36], [9.2, 7.764, 5.855], [9.739, 2.788, 9.639], [8.22, 1.256, 14.737], [2.328, 8.108, 12.947], [0.256, 7.58, 10.803], [1.405, 8.608, 10.25], [8.571, 9.499, 8.808], [10.389, 3.931, 8.656], [2.242, 5.776, 11.835], [7.722, 1.003, 10.321], [7.557, 3.722, 10.392], [2.858, 7.87, 10.404], [4.173, 4.461, 12.904], [9.216, 4.729, 6.014], [3.746, 9.859, 6.48], [6.428, 7.874, 8.341], [5.076, 3.48, 5.852], [2.205, 9.547, 5.94], [0.645, 10.102, 5.784], [0.906, 2.618, 6.115], [0.977, 9.071, 8.751], [0.717, 1.18, 5.312], [5.038, 3.533, 10.305], [3.995, 2.358, 6.381], [5.842, 6.102, 6.419], [2.51, 2.918, 5.989], [4.596, 0.791, 8.763], [4.252, 1.046, 10.293], [0.59, 2.769, 7.735], [10.373, 3.712, 5.438], [1.444, 9.9, 11.252], [10.183, 8.895, 5.089], [9.34, 5.628, 11.994], [6.772, 5.601, 12.925], [4.921, 0.954, 14.896], [10.199, 4.894, 20.504], [4.926, 1.066, 18.662], [8.465, 5.023, 16.876], [1.488, 3.944, 13.54], [1.45, 0.759, 20.797], [6.699, 8.667, 21.894], [3.195, 3.42, 21.896], [6.699, 10.141, 20.504], [6.638, 2.189, 12.981], [10.227, 2.342, 18.143], [6.698, 2.168, 20.311], [1.441, 3.541, 18.486], [8.482, 8.686, 18.287], [4.947, 2.124, 22.269], [1.449, 2.129, 22.269], [5.025, 3.626, 18.29], [6.685, 2.491, 18.26], [10.198, 3.422, 21.896], [3.2, 10.144, 20.51], [10.197, 7.596, 18.198], [6.696, 3.419, 21.896], [3.046, 6.336, 16.706], [1.449, 7.377, 22.27], [10.202, 8.672, 21.898], [4.839, 10.296, 16.982], [3.199, 2.171, 20.31], [3.175, 9.089, 16.605], [4.948, 0.757, 20.796], [4.946, 6.005, 20.789], [6.497, 2.269, 14.935], [6.702, 7.417, 20.307], [4.878, 8.867, 18.496], [8.444, 2.124, 22.267], [1.514, 10.267, 17.086], [1.409, 8.814, 18.507], [3.245, 2.482, 18.201], [8.45, 7.374, 22.263], [1.448, 6.01, 20.793], [6.634, 7.745, 18.15], [1.445, 4.571, 22.322], [3.181, 3.855, 16.622], [10.471, 1.039, 16.611], [3.098, 1.083, 16.802], [4.947, 4.565, 22.317], [1.49, 4.939, 17.057], [1.396, 6.238, 18.648], [10.205, 2.173, 20.312], [3.199, 8.669, 21.896], [5.505, 10.083, 12.778], [8.623, 6.162, 18.62], [5.024, 5.784, 14.878], [8.486, 1.055, 18.577], [8.447, 4.566, 22.318], [6.804, 6.234, 16.83], [10.201, 10.144, 20.509], [6.439, 9.069, 16.567], [6.694, 3.766, 16.282], [6.698, 4.891, 20.504], [3.176, 7.709, 18.19], [6.537, 1.191, 16.744], [4.95, 7.372, 22.262], [3.197, 7.421, 20.309], [10.209, 7.423, 20.31], [8.442, 3.559, 18.239], [8.447, 6.006, 20.791], [1.416, 1.021, 18.709], [3.196, 4.893, 20.507], [8.448, 0.755, 20.796], [4.951, 9.814, 22.321], [8.447, 9.816, 22.322], [1.451, 9.819, 22.326], [4.859, 5.188, 16.8], [8.776, 4.563, 14.371], [8.439, 10.263, 16.663], [4.89, 6.338, 18.555], [10.218, 6.227, 16.585], [10.524, 8.788, 16.373], [10.179, 2.848, 14.125], [7.554, 0.324, 12.737], [0.233, 7.608, 14.594], [10.312, 3.714, 16.478], [4.598, 6.936, 12.364]]}, "run_times": ["melt and quench of 2 cells with the learned potential PET-MAD, 64 runs (154 atoms): 1,754 to 5,091 s each on 4 vCPUs (AMD EPYC, Intel Xeon).", "r²SCAN relaxation, 128 runs (154 atoms): 95 to 1,143 s each on 16 vCPUs (AMD EPYC, Intel Xeon).", "HSE06 single point, 4 runs (154 atoms): 344 to 1,081 s each on 16 vCPUs (AMD EPYC, Intel Xeon)."]}